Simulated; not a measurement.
{"formula": "Ca2NF", "space_group": "Fd-3m", "property": "band gap's change with temperature", "method": {"name": "the non-adiabatic theory of Allen, Heine and Cardona, with r²SCAN's electrons and harmonic phonons from displaced atoms in a supercell, and a learned potential's thermal expansion", "program": "VASP 6.6.1, with our DFT code for the Born charges, the electronic permittivity and the expansion's effect on the gap; UPET 0.3.1 for the learned potentials; phonopy 4.13.0 to test the phonons; and our own scripts for the force constants, the longest polar waves, Fröhlich's estimate and the expansion", "known_error": "In our tests on tetrahedral group IV, III–V and II–VI semiconductors, 12 slopes near 300 K were typically 12% off measurement, mostly too gentle, and 15 zero-point shifts 40% off (most against the values in Miglio et al., arXiv:2011.12765), mostly too large in size, but other crystals may err far more: in LiH the method missed nearly all of the gap's measured fall from 0 to 300 K."}, "notes": ["Each shift, and each change of the cell, is from the static crystal, whose atoms are at rest. A band edge's shift is positive upward in energy. The edges' wave vectors are the ground state's, and a real or warm crystal may order its valleys otherwise. Excitons, spin–orbit coupling and the phonons' anharmonicity are left out.", "The thermal expansion is by the quasi-harmonic approximation to first order, in the learned potential PET-OMAD, on a structure that the potential relaxed and DFT didn't. Its strains are put on the cell that is given, and DFT gives their effect on the gap.", "Such potentials' expansions are typically 10 to 20% off measurement, and sometimes far more.", "The phonons were calculated in one supercell, of 64 atoms and with one wave vector for its electrons, and interpolated to a mesh of 12×12×12, with a correction for longer polar waves.", "A broadening of the levels by 20 meV leaves the polar phonons' part of the slope unsure by about 20%, and usually too steep.", "Fröhlich's binding, αħω, is what the field of the polar phonons alone would give a carrier at its band edge, and is only for comparison. Its mass is the square of the mean of √m over directions and over the edge's bands, a polar phonon's energy from the edge.", "The gap at 300 K is the ground state's gap plus the shift, so it has that gap's error.", "The remaining notes are on the crystal's structure and ground state.", "The gap in r²SCAN is typically 20 to 30% too narrow, by our tests."], "caution": "Some of these results are doubtful; see the notes after them.", "structure": {"origin_choice": 2, "cell": {"a": 9.93}, "sites": [["Ca", "32e", 0.2396, 0.2396, 0.2396], ["N", "16c", 0, 0, 0], ["F", "16d", 0.5, 0.5, 0.5]], "relaxed_in": "r²SCAN", "starting_structure": "a calculated one from the Open Quantum Materials Database"}, "values": {"slope_at_300_K_meV_per_K": -1.1, "zero_point_shift_meV": -491, "shift_at_300_K_meV": -692, "change_from_0_to_300_K_meV": -201, "band_gap_at_300_K_in_r²SCAN_eV": 1.59, "by_vibrations_at_a_fixed_lattice": {"slope_at_300_K_meV_per_K": -0.93, "zero_point_shift_meV": -466, "shift_at_300_K_meV": -638}, "by_thermal_expansion": {"slope_at_300_K_meV_per_K": -0.16, "zero_point_shift_meV": -25, "shift_at_300_K_meV": -54}, "valence_edge_at_a_fixed_lattice": {"at": "L", "slope_at_300_K_meV_per_K": 0.42, "zero_point_shift_meV": 306, "shift_at_300_K_meV": 379}, "conduction_edge_at_a_fixed_lattice": {"at": "Γ", "slope_at_300_K_meV_per_K": -0.52, "zero_point_shift_meV": -160, "shift_at_300_K_meV": -259}, "frohlich_coupling": {"hole": 8.7, "electron": 2.3}, "frohlich_binding_meV": {"hole": 447, "electron": 120}, "frohlich_mass_m_e": {"hole": 6.8, "electron": 0.49}, "mean_electronic_permittivity": 4.0, "mean_static_permittivity": 20.0, "mean_polar_phonon_meV": 52, "mean_phonon_meV": 32, "rms_displacement_along_one_axis_pm": {"N": {"0 K": 5.8, "300 K": 8.6}, "F": {"0 K": 7.9, "300 K": 14.9}, "Ca": {"0 K": 4.8, "300 K": 8.6}}, "volume_change_in_a_learned_potential_percent": {"0 K": 1.07, "300 K": 2.24}}, "ground_state": {"method": "r²SCAN", "program": "our DFT code", "energy_above_hull_meV_per_atom": 0, "band_gap_eV": 2.28, "magnetic_order": "none"}, "notes_on_the_results": {"notes": ["A second learned potential, PET-MAD, gives its own expansion, likewise of a structure that it relaxed, which moves the gap by −21 meV at 0 K and −46 meV at 300 K, with a slope of −0.139 meV/K.", "Halving that mesh moves the shifts at 0 and 300 K by 23 and 16 meV, and the slope by 0.02 meV/K.", "A hole couples so strongly that it may well trap itself, which this theory leaves out.", "In VASP's runs for the vibrations, the gap between the wave vectors of the ground state's edges is 2.29 eV before any shift."]}, "run_times": {"this_property": ["Our DFT code, r²SCAN single point, 8 runs (16 atoms): from 5 s (4×4×4 k-mesh) to 10 s (6×6×6 k-mesh) on 4 vCPUs (AMD EPYC), summing to 66 s.", "Our DFT code, r²SCAN DFPT permittivity and Born charges with their ground state (16 atoms, 4×4×4 k-mesh, further k-points of its own for the field's response): 15 s on 16 vCPUs (AMD EPYC).", "The learned potential PET-OMAD, relaxation, and quasi-harmonic phonons in supercells (16-atom unit cell): 58 s on 4 vCPUs (Intel Xeon).", "Our DFT code, r²SCAN single point with band energies, 7 runs (16 atoms, 4×4×4 k-mesh, bands at 8 k-points): 7 to 9 s each on 4 vCPUs (AMD EPYC), summing to 53 s.", "The learned potential PET-MAD, relaxation, and quasi-harmonic phonons in supercells (16-atom unit cell): 90 s on 4 vCPUs (AMD EPYC).", "Our DFT code, r²SCAN single point with band energies, 2 runs (16 atoms, 4×4×4 k-mesh, bands at 6 k-points): 11 to 12 s each on 4 vCPUs (AMD EPYC)."]}}